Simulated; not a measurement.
{"formula": "GaAs", "crystal": "GaAs", "space_group": "F-43m", "property": "how much a point defect lowers the lattice thermal conductivity", "of": {"defect": "Al on Ga's site", "site": "4a (0, 0, 0)", "charge": 0, "unpaired_electrons": 0, "guest's_distance_from_that_site_in_r²SCAN_Å": 0.0, "masses_amu": {"Al": 27.0, "Ga": 69.7}, "1e20_per_cm3_as_percent_of_the_atoms": 0.23}, "series": ["Defects on Ga's site in GaAs, at a charge of 0, as scatterers of heat", "Al on Ga's site in GaAs, at each charge, as a scatterer of heat", "Al on Ga's site in different crystals, at a charge of 0, as a scatterer of heat"], "method": {"programs": "VASP 6.6.1 for the forces, phono3py 4.13 for three-phonon scattering and the Boltzmann equation, FourPhonon 1.3 for four-phonon scattering, and our own scripts for the sum over the three lowest branches, isotope scattering (by Tamura's formula), relaxations, force constants and T-matrix", "steps": ["The defect's spin and starting structure were taken from a separate search of ours in VASP, among several structures. By that search's energies in r²SCAN, set against HSE06's band edges, this is its stable charge for Fermi levels from 0 to 1.36 eV above the valence-band top, in a gap of 1.36 eV.", "It was relaxed in r²SCAN in supercells of 64 and 216 sites, and from r²SCAN's structure in HSE06 and in PBEsol in 64, each at that method's own lattice constants. Since one k-point can distort a defect in the small supercell, r²SCAN relaxed it there with 4 symmetric ones, and the force that one alone then leaves was taken out of the other two methods' relaxations. Its distances and stretching constants are given for the large supercell in r²SCAN, and for the small one in the other two.", "In each of those, force constants were calculated for the guest and its first neighbours, and for any far-moved or spin-bearing atoms and their neighbours, by moves of ±0.02 Å, with symmetry used for equivalent atoms. In r²SCAN's small supercell that was done for the nearest 17 atoms, out to about the second neighbours, and every method takes the outer ones' part from there. HSE06 and PBEsol take the change from the small supercell to the large one from r²SCAN. Further out, to about 11 Å, the change in the force constants comes from the defect's strain and the pure crystal's third-order constants.", "Each phonon's rate of scattering is the T-matrix's, which holds to all orders for one defect in an endless crystal (after Mingo and others, 2010). It's averaged over the defect's orientations, multiplied by the concentration, and added to the phonon's other rates. A rate that is given for a frequency is a weighted mean over the phonons within about 12% of it, each scaled to it as the fourth power (or within about 20% and as the square, for the pure crystal's). So near a sharp resonance it can be far from the rate at that very frequency. Mass and bonds interfere, so their separate parts don't add up to the whole. A resonance here is a frequency at which one scattering channel's phase shift rises through an odd multiple of π/2, where that channel scatters as strongly as it can. It may be sharp or very broad, and is counted only if the shift goes on by at least 0.1π before it falls back. The shifts are found with the crystal's spectrum smoothed over about 0.2% of its highest frequency, so a resonance that needs a sharper feature of that spectrum, such as a flat band's edge, isn't counted. In 200 tests on coarser grids of frequencies and wavevectors, 96% gave the same result within 3%. In the others the lowest resonance moved by up to 60%, or was found on only one grid.", "The pure crystal was relaxed in each method, at 0 K and with no thermal expansion. HSE06's was relaxed in r²SCAN with the hybrid's change in the forces and stress added, as found in a supercell of 64 atoms.", "Its harmonic force constants come from moving each atom by ±0.02 Å, in r²SCAN in a supercell of 216 atoms. HSE06's and PBEsol's are those, plus the method's own difference from r²SCAN in 64 atoms. Each supercell has one k-point, away from Γ, and a cutoff of 420 eV. The host's Ga has its d shell in the PAW core. The dipoles' long-range part has VASP's Born charges in PBEsol, and the electronic permittivity in r²SCAN from our DFT code. It's multiplied by 1.01 in HSE06 and 0.88 in PBEsol, as fitted to their distant force constants.", "Its third- and fourth-order constants were fitted to the forces in small, randomly shaken supercells, in r²SCAN and in PBEsol. HSE06 has no fit of its own. It takes r²SCAN's, with the third order multiplied by 1.03, the ratio of the two methods' cubic forces in one shaken supercell.", "The conductivity is the lattice's alone, with three-phonon, four-phonon and natural isotope scattering, and is a mean over directions unless one is named. Relaxation times were summed over a mesh of 29,791 wavevectors, except in the three lowest branches, which our own script summed over 6,000 distinct ones that crowd towards Γ. There the three- and four-phonon rates are interpolated, with the three-phonon ones near Γ calculated on meshes two and four times as fine. For longer waves than were calculated, both are taken to fall as the square of the frequency. What the full solution of the Boltzmann equation adds to the relaxation times' result was taken from a mesh of 9,261 wavevectors, and the tunnelling between branches was added."], "known_error": "This method missed our pass mark against measurements at 300 K. For 11 impurities that give few free carriers, r²SCAN's added thermal resistivity is typically off by a factor of 1.6, either way, where the mark was 1.5. The worst three are off by 2.5 to 3, and the conductivity itself typically by 22%. Of 21 pairs of their samples that differ clearly, 15 are in the right order. A twelfth impurity gave no result. The change in the force constants is cut off beyond the nearest atoms, in every method alike. Against r²SCAN's own forces for a frozen sound wave, on ten dopants, that put the bonds' part of the scattering off by about 10% in the middle of the acoustic band, and by a typical factor of 1.5 (2.7 at worst) at the lowest frequencies tested, either way. Against published calculations of 12 defects, r²SCAN's added resistivity is within 40% for nine. For three shallow dopants it's about two to four times smaller than theirs, which we haven't explained."}, "results": {"r²SCAN": {"mean_conductivity_at_300_K_W_per_m_K": {"pure": 43.2, "1e17 per cm³": 43.2, "1e18 per cm³": 43.1, "1e19 per cm³": 42.4, "1e20 per cm³": 37.4, "1e21 per cm³": 23.5}, "defects_per_cm3_that_lower_it_by": {"a tenth": 6.7e+19, "half": "over 1e21"}, "with_1e20_defects_per_cm3": {"fall_at_300_K_percent": 13, "added_thermal_resistivity_at_300_K_m_K_per_kW": 3.6, "conductivity_at_300_K_with_part_of_the_scattering_W_per_m_K": {"the change of mass alone": 38.0, "the change of the bonds alone": 42.7}, "other_conductivities_W_per_m_K": {"at 200 K": {"pure": 70.5, "with_defects": 57.3}, "at 400 K": {"pure": 30.7, "with_defects": 27.5}, "at 600 K": {"pure": 19.0, "with_defects": 17.8}, "with boundaries that limit free paths to 20 nm, at 300 K": {"pure": 7.19, "with_defects": 6.62}, "with boundaries that limit free paths to 100 nm, at 300 K": {"pure": 16.6, "with_defects": 14.3}, "with boundaries that limit free paths to 1000 nm, at 300 K": {"pure": 31.2, "with_defects": 26.4}}, "below_which_half_of_the_heat_is_carried_by_relaxation_times_at_300_K": {"frequency_THz": {"pure": 1.8}, "free_path_nm": {"pure": 190}}, "mean_scattering_rates_of_phonons_at_300_K_per_ns": {"0.5 THz": {"by_the_defects": 0.0042, "by_their_mass_alone": 0.0041, "by_their_bonds_alone": 0.00014, "in_the_pure_crystal": 2.2}, "1 THz": {"by_the_defects": 0.076, "by_their_mass_alone": 0.073, "by_their_bonds_alone": 0.0037, "in_the_pure_crystal": 4.8}, "1.5 THz": {"by_the_defects": 0.52, "by_their_mass_alone": 0.48, "by_their_bonds_alone": 0.033, "in_the_pure_crystal": 9.0}, "2 THz": {"by_the_defects": 3.6, "by_their_mass_alone": 3.0, "by_their_bonds_alone": 0.41, "in_the_pure_crystal": 30}, "3 THz": {"by_the_defects": 29, "by_their_mass_alone": 21, "by_their_bonds_alone": 1.4, "in_the_pure_crystal": 49}, "4 THz": {"by_the_defects": 5.7, "by_their_mass_alone": 4.4, "by_their_bonds_alone": 0.065, "in_the_pure_crystal": 85}}}, "lowest_resonance": {"frequency_THz": 3.5}, "the_guest's_neighbours": [{"to": "4 As", "distance_Å": 2.45, "stretching_constant_eV_per_Å2": 6.1}], "Ga's_neighbours_in_the_pure_crystal": [{"to": "4 As", "distance_Å": 2.46, "stretching_constant_eV_per_Å2": 5.9}], "principal_stiffnesses_against_moving_that_atom_alone_eV_per_Å2": {"Al": [10.3, 10.3, 10.3], "Ga in the pure crystal": [9.6, 9.6, 9.6]}}, "HSE06": {"mean_conductivity_at_300_K_W_per_m_K": {"pure": 46.9, "1e17 per cm³": 46.9, "1e18 per cm³": 46.8, "1e19 per cm³": 46.0, "1e20 per cm³": 40.7, "1e21 per cm³": 25.5}, "defects_per_cm3_that_lower_it_by": {"a tenth": 6.8e+19, "half": "over 1e21"}, "with_1e20_defects_per_cm3": {"fall_at_300_K_percent": 13, "added_thermal_resistivity_at_300_K_m_K_per_kW": 3.3, "conductivity_at_300_K_with_part_of_the_scattering_W_per_m_K": {"the change of mass alone": 41.2, "the change of the bonds alone": 46.5}, "other_conductivities_W_per_m_K": {"at 200 K": {"pure": 76.5, "with_defects": 62.4}, "at 400 K": {"pure": 33.4, "with_defects": 30.0}, "at 600 K": {"pure": 20.8, "with_defects": 19.4}, "with boundaries that limit free paths to 20 nm, at 300 K": {"pure": 7.42, "with_defects": 6.84}, "with boundaries that limit free paths to 100 nm, at 300 K": {"pure": 17.3, "with_defects": 15.0}, "with boundaries that limit free paths to 1000 nm, at 300 K": {"pure": 33.3, "with_defects": 28.2}}, "below_which_half_of_the_heat_is_carried_by_relaxation_times_at_300_K": {"frequency_THz": {"pure": 1.8}, "free_path_nm": {"pure": 220}}, "mean_scattering_rates_of_phonons_at_300_K_per_ns": {"0.5 THz": {"by_the_defects": 0.004, "by_their_mass_alone": 0.0039, "by_their_bonds_alone": 0.00021, "in_the_pure_crystal": 1.9}, "1 THz": {"by_the_defects": 0.072, "by_their_mass_alone": 0.069, "by_their_bonds_alone": 0.0046, "in_the_pure_crystal": 4.4}, "1.5 THz": {"by_the_defects": 0.47, "by_their_mass_alone": 0.44, "by_their_bonds_alone": 0.038, "in_the_pure_crystal": 7.9}, "2 THz": {"by_the_defects": 3.1, "by_their_mass_alone": 2.7, "by_their_bonds_alone": 0.37, "in_the_pure_crystal": 27}, "3 THz": {"by_the_defects": 27, "by_their_mass_alone": 22, "by_their_bonds_alone": 1.0, "in_the_pure_crystal": 50}, "4 THz": {"by_the_defects": 5.8, "by_their_mass_alone": 4.8, "by_their_bonds_alone": 0.055, "in_the_pure_crystal": 70}}}, "lowest_resonance": {"frequency_THz": 3.5}, "the_guest's_neighbours": [{"to": "4 As", "distance_Å": 2.45, "stretching_constant_eV_per_Å2": 6.2}], "Ga's_neighbours_in_the_pure_crystal": [{"to": "4 As", "distance_Å": 2.45, "stretching_constant_eV_per_Å2": 6.1}], "principal_stiffnesses_against_moving_that_atom_alone_eV_per_Å2": {"Al": [10.4, 10.4, 10.4], "Ga in the pure crystal": [10.0, 10.0, 10.0]}}, "PBEsol": {"mean_conductivity_at_300_K_W_per_m_K": {"pure": 36.9, "1e17 per cm³": 36.9, "1e18 per cm³": 36.9, "1e19 per cm³": 36.4, "1e20 per cm³": 33.1, "1e21 per cm³": 21.8}, "defects_per_cm3_that_lower_it_by": {"a tenth": 9.5e+19, "half": "over 1e21"}, "with_1e20_defects_per_cm3": {"fall_at_300_K_percent": 10, "added_thermal_resistivity_at_300_K_m_K_per_kW": 3.2, "conductivity_at_300_K_with_part_of_the_scattering_W_per_m_K": {"the change of mass alone": 33.5, "the change of the bonds alone": 36.6}, "other_conductivities_W_per_m_K": {"at 200 K": {"pure": 61.0, "with_defects": 51.7}, "at 400 K": {"pure": 26.2, "with_defects": 24.2}, "at 600 K": {"pure": 16.1, "with_defects": 15.3}, "with boundaries that limit free paths to 20 nm, at 300 K": {"pure": 6.14, "with_defects": 5.75}, "with boundaries that limit free paths to 100 nm, at 300 K": {"pure": 13.6, "with_defects": 12.2}, "with boundaries that limit free paths to 1000 nm, at 300 K": {"pure": 25.8, "with_defects": 22.8}}, "below_which_half_of_the_heat_is_carried_by_relaxation_times_at_300_K": {"frequency_THz": {"pure": 1.6}, "free_path_nm": {"pure": 250}}, "mean_scattering_rates_of_phonons_at_300_K_per_ns": {"0.5 THz": {"by_the_defects": 0.0053, "by_their_mass_alone": 0.005, "by_their_bonds_alone": 0.00026, "in_the_pure_crystal": 1.9}, "1 THz": {"by_the_defects": 0.1, "by_their_mass_alone": 0.094, "by_their_bonds_alone": 0.0071, "in_the_pure_crystal": 5.0}, "1.5 THz": {"by_the_defects": 0.8, "by_their_mass_alone": 0.72, "by_their_bonds_alone": 0.081, "in_the_pure_crystal": 11}, "2 THz": {"by_the_defects": 5.7, "by_their_mass_alone": 4.5, "by_their_bonds_alone": 1.0, "in_the_pure_crystal": 44}, "3 THz": {"by_the_defects": 31, "by_their_mass_alone": 26, "by_their_bonds_alone": 0.96, "in_the_pure_crystal": 70}, "4 THz": {"by_the_defects": 4.7, "by_their_mass_alone": 4.0, "by_their_bonds_alone": 0.072, "in_the_pure_crystal": 130}}}, "lowest_resonance": {"frequency_THz": 3.2}, "the_guest's_neighbours": [{"to": "4 As", "distance_Å": 2.46, "stretching_constant_eV_per_Å2": 6.0}], "Ga's_neighbours_in_the_pure_crystal": [{"to": "4 As", "distance_Å": 2.46, "stretching_constant_eV_per_Å2": 5.9}], "principal_stiffnesses_against_moving_that_atom_alone_eV_per_Å2": {"Al": [9.7, 9.7, 9.7], "Ga in the pure crystal": [9.3, 9.3, 9.3]}}}, "agreement": "At 300 K, 1e20 of these defects per cm³ lower the mean conductivity by 13% in r²SCAN, 13% in HSE06 and 10% in PBEsol. So the methods agree closely on the added resistivity, whose largest value is 1.14 times the smallest. Beside that of the Ga that it replaces, the guest's mean stiffness is 7% higher in r²SCAN, 4% higher in HSE06 and 4% higher in PBEsol. In every method the change of mass alone scatters more than that of the bonds. The lowest resonance is at 3.5 THz in r²SCAN, 3.5 THz in HSE06 and 3.2 THz in PBEsol.", "structure": {"host": {"cell_in_Å": {"r²SCAN": {"a": 5.672}, "HSE06": {"a": 5.667}, "PBEsol": {"a": 5.683}}, "sites_in_r²SCAN": [["Ga", "4a", 0.0, 0.0, 0.0], ["As", "4c", 0.25, 0.25, 0.25]], "starting_structure": "a measured one from the Crystallography Open Database"}, "the_guest's_place_in_r²SCAN_as_fractions_of_the_cell": [0.0, 0.0, 0.0], "nearby_atoms_in_r²SCAN_in_Å_from_the_guest_with_x_along_a_and_y_in_the_plane_of_a_and_b": [["Al", 0.0, 0.0, 0.0], ["As", 1.42, 1.42, 1.42], ["As", -1.42, -1.42, 1.42], ["As", -1.42, 1.42, -1.42], ["As", 1.42, -1.42, -1.42], ["Ga", 2.84, 2.84, 0.0], ["Ga", -2.84, -2.84, 0.0], ["Ga", -2.84, 0.0, -2.84], ["Ga", 0.0, 2.84, -2.84], ["Ga", 2.84, 0.0, 2.84], ["Ga", 0.0, -2.84, 2.84], ["Ga", 2.84, -2.84, 0.0], ["Ga", 0.0, -2.84, -2.84], ["Ga", 2.84, 0.0, -2.84], ["Ga", -2.84, 2.84, 0.0], ["Ga", -2.84, 0.0, 2.84], ["Ga", 0.0, 2.84, 2.84]]}, "notes": {"on all the methods": ["These values are for this defect alone, spread at random, with no clusters or precipitates. The higher concentrations may be far more than the crystal can dissolve.", "Spin–orbit coupling is left out.", "In r²SCAN, the added resistivity at 1e20 per cm³ changes by 0.86% without the finest mesh of wavevectors, by relaxation times, and by 0.12% if the second neighbours' own force constants come from the strain alone.", "The pure crystal's own force constants and scattering rates were calculated once beforehand, in 113 core-hours, which the runs below leave out."]}, "run_times": ["r²SCAN relaxation in VASP, 2 runs (64 to 216 atoms): 322 to 497 s each on 32 vCPUs (AMD EPYC).", "r²SCAN relaxation in VASP (64 atoms): 114 s on 16 vCPUs (AMD EPYC).", "r²SCAN force constants in VASP (64 atoms): 835 s on 16 vCPUs (AMD EPYC).", "the change in the force constants, and the supercell's stability, 4 runs: 2 s each on 4 vCPUs (AMD EPYC, Intel Xeon).", "r²SCAN force constants in VASP, 2 runs (216 atoms): 1,218 to 1,447 s each on 32 vCPUs (AMD EPYC, Intel Xeon).", "the T-matrix, and the Boltzmann equation in phono3py, 3 runs: 287 to 404 s each on 16 vCPUs (AMD EPYC, Intel Xeon).", "the scattering's phase shifts, for any resonances, 3 runs: 86 to 94 s each on 16 vCPUs (Intel Xeon).", "HSE06 relaxation in VASP (64 atoms): 268 s on 16 vCPUs (AMD EPYC).", "HSE06 force constants in VASP (64 atoms): 933 s on 16 vCPUs (Intel Xeon).", "PBEsol relaxation in VASP (64 atoms): 46 s on 16 vCPUs (Intel Xeon).", "PBEsol force constants in VASP (64 atoms): 159 s on 16 vCPUs (Intel Xeon)."]}